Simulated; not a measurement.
{"formula": "MgBe2Te3", "space_group": "Cc", "property": "point defect", "of": {"defect": "Al on Be's site", "site": ["Be", "4a", 0.497, 0.2427, 0.9929]}, "method": {"name": "HSE06 supercell at one k-point, with the atoms held where r²SCAN+rVV10 left them after a search in PBEsol, and corrected for its size", "program": "VASP 6.6.1, with our DFT code for the band gap and the permittivities, and pydefect 0.10.1 for the correction"}, "notes": ["Charges from +1 to −1 were calculated, in a supercell of 48 atoms whose images lie 11.0 Å apart. There, at one mean-value k-point, away from Γ, VASP relaxed 13 defect structures with PBEsol, and then, with r²SCAN+rVV10, the best at each charge that the defect held. A relaxation stops, often at its first step in the second functional, once it is predicted to gain under 4 meV more in the first or 8 meV in the second, and that gain is counted. One that runs out of steps may have up to 50 meV left. The size correction (after Kumagai and Oba) uses a static permittivity of 8.2 to 8.3 by axis. Of two sites it is on the one that is lowest at a charge of +1, by 0.03 eV in PBEsol. Its other charges were started only there, and on another site its levels may differ.", "Only the nearest neighbours are listed, so longer bonds may be left out.", "The remaining notes are on the crystal's structure and ground state.", "The gap in r²SCAN+rVV10 is typically 20 to 30% too narrow, by our tests.", "With spin–orbit coupling a gap in r²SCAN+rVV10 is usually too narrow, so it needn't be nearer the real one than the gap without."], "caution": "Some of these results are doubtful; see the notes after them.", "values": {"host_band_gap_eV": 2.76, "stable_charges": [1, -1], "further_charges_may_be_stable": true, "transition_levels": [{"charges": "+1/-1", "above_valence_band_eV": 2.31, "below_conduction_band_eV": 0.45}]}, "structure": {"cell": {"a": 7.219, "b": 12.614, "c": 7.152, "beta": 108.58}, "sites": [["Mg", "4a", 0, 0.0862, 0], ["Be", "4a", 0.0011, 0.4165, 0.9937], ["Be", "4a", 0.497, 0.2427, 0.9929], ["Te", "4a", 0.3554, 0.3986, 0.0976], ["Te", "4a", 0.3602, 0.233, 0.6262], ["Te", "4a", 0.4034, 0.08, 0.1295]], "relaxed_in": "r²SCAN+rVV10", "starting_structure": "a calculated one from the Alexandria database"}, "ground_state": {"method": "r²SCAN+rVV10", "program": "our DFT code", "energy_above_hull_meV_per_atom": 45, "magnetic_order": "none"}, "notes_on_the_results": {"notes": ["VASP then ran HSE06 on four of the defect's structures and on the perfect cell, with the atoms held. Those are the states that were stable in r²SCAN or might become so, and the hybrid hasn't tested any other charge. The valence-band top is the perfect cell's highest level, moved by r²SCAN's step from its k-point to the true top, and the gap of 2.8 eV is HSE06's by our DFT code. These values leave out spin–orbit coupling, which narrows the ground state's gap by 0.26 eV.", "As the Fermi level rises through the gap, the defect's charge goes from +1 to −1. (+1/−1) lies 2.31 eV above the valence-band top and 0.45 eV below the conduction-band bottom. It takes more than one electron at once, but there the charge 0 lies 0.07 eV higher, so near that a negative U isn't shown.", "Counting from the valence-band top, the study from r²SCAN+rVV10's energies, in the same gap, has (+1/0) at 2.24 eV; (0/−1) at 2.42 eV. That study's energy at a charge of 0 isn't plain r²SCAN's, whose self-interaction tends to spread a carrier. The trapped electron's energy is taken from its orbital, as calculated in the same structure without that carrier. Not all of that study's levels are settled.", "At a charge of +1, it has 4 Te at 2.59 to 2.63 Å, where Be had 4 Te at 2.44 to 2.51 Å. At a charge of −1, it has 3 Te at 2.68 to 2.81 Å, 2 Mg at 2.79 to 3.01 Å and 1 Be at 3.21 Å, where Be had 4 Te at 2.44 to 2.51 Å (of which 1 Te is now 4.07 Å away), and lies 1.7 Å off the site.", "With self-interaction taken out, the study in r²SCAN traps an electron 0.52 eV from the conduction-band bottom, at a charge of 0. Methods can differ by half an eV or more on such a carrier, even on one structure.", "HSE06 often makes so wide a gap too narrow, by a few tenths of an eV or, in the widest, by over 2 eV, so levels may lie further from one edge or both than is given, and one just inside the true gap may be missed."], "on_the_method": {"known_error": "Twenty donors' levels were 0.13 eV from measured ones on average, but the eight deeper than 0.1 eV were 0.3 off and the worst 1.2."}}, "run_times": {"this_property": ["Our DFT code, r²SCAN single point, 2 runs (12 atoms): 15 s (36 k-points) and 30 s (135 k-points) on 4 vCPUs (AMD EPYC).", "Our DFT code, r²SCAN single point with band energies (12 atoms, 36 k-points, bands at 79 k-points): 15 s on 16 vCPUs (AMD EPYC).", "Our DFT code, r²SCAN single point with band energies, 2 runs (12 atoms, 36 k-points): 17 s (bands at 8 k-points) and 21 s (bands at 20 k-points) on 4 vCPUs (AMD EPYC).", "Our DFT code, HSE06 single point with band energies (12 atoms, 36 k-points, bands at 1 k-point): 4.2 min on 16 vCPUs (Intel Xeon).", "Our DFT code, r²SCAN single point with band energies (12 atoms, 4×4×4 k-mesh, bands at 4 k-points): 16 s on 4 vCPUs (Intel Xeon 6975P-C).", "Our DFT code, r²SCAN DFPT Γ-point phonons, permittivity and Born charges with their ground state (12 atoms, 60 k-points, further k-points of its own for the field's response): 6.7 min on 4 vCPUs (Intel Xeon Platinum 8488C).", "pydefect, finite-size charge corrections, 18 runs: 2 s each on 4 vCPUs (AMD EPYC), summing to 36 s.", "Its runs, timed or not, include those on the perfect crystal, and the semilocal search for the defect's structures."]}}